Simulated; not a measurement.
{"formula": "NbRhZn", "space_group": "P6_3/mmc", "property": "optical response and colour of a metal", "method": {"name": "r²SCAN", "program": "dft", "known_error": "In our tests on 21 metals, its reflectance near 633 nm missed the measured one by 4 percentage points in the median, but by 19 to 28 in copper, TiN and AuAl₂, and in an earlier test by 38 in VN."}, "notes": ["The spectrum is that of independent particles, without local fields or spin–orbit coupling. The free electrons' damping isn't calculated, but taken as 0.1 eV. The transitions between bands are smeared by 0.1 eV, and their lifetimes, which would smooth peaks and dips, are left out.", "A reflectance is a flat surface's at normal incidence, and the colour is that of its mirror reflection in daylight. They and ε are means over polarisations. The film is free-standing and has that mean ε, and the sunlight is AM1.5G. The sphere is far smaller than the wavelength, and a value for a range is a mean over photon energy. The dip is the lowest clear local minimum from 390 to 750 nm, and its place is only rough.", "The lowest plasmon is taken as the first energy at which ε₁ rises through zero with an ε₂ under 2, or under 5 if that zero is sharp. The strongest peak of energy loss can lie far higher. Over 8 eV ε₁ often grazes zero, so the plasmon can be many eV wide, and another zero could have counted. Its energy hasn't been tested against measurement."], "structure": {"cell": {"a": 4.399, "c": 5.319}, "sites": [["Nb", "2a", 0, 0, 0], ["Rh", "2c", "1/3", "2/3", 0.25], ["Zn", "2d", "1/3", "2/3", 0.75]], "relaxed_in": "r²SCAN", "starting_structure": "a calculated one from the Alexandria database"}, "values": {"unscreened_plasma_energy_of_free_electrons_eV": 5.8, "least_unscreened_plasma_energy_over_polarisations_eV": 5.24, "polarisation_of_plasmon_and_onset": "along c", "lowest_plasmon_eV": 14.37, "interband_onset_eV": null, "reflectance_percent": {"450 nm": 60, "550 nm": 63, "633 nm": 59, "650 nm": 58}, "permittivity_at_633_nm": {"ε1": 2.8, "ε2": 31}, "dip_in_reflectance": {"wavelength_nm": 700, "reflectance_percent": 57}, "interband_ε2": {"0.5 eV": 39, "0.75 eV": 32, "1 eV": 30, "1.25 eV": 32, "1.5 eV": 29, "2 eV": 31, "3 eV": 21, "5 eV": 12}, "colour_CIELAB": {"L*": 83, "a*": -2, "b*": 1, "C*": 2}, "sunlight_absorbed_by_an_opaque_piece_percent": 37, "daylight_through_a_10_nm_film_percent": 14, "width_of_hyperbolic_range_eV": 0.0, "absorption_of_a_small_sphere_in_water_um2_per_um3": {"400 to 700 nm": 9.8, "700 to 1350 nm": 4.5}, "mean_interband_ε2_from_800_to_2500_nm": 32}, "ground_state": {"method": "r²SCAN", "program": "dft", "energy_above_hull_meV_per_atom": 48, "magnetic_order": "none"}, "notes_on_the_results": {"notes": ["The free electrons' plasma energy is 5.80 eV (5.2 across c and 6.8 along c). The plasmon is given for light polarised along c, where the crystal conducts best. That polarisation's ε₁ first rises through zero at 1.80 eV, but with an ε₂ of 36 that is too damped to count as a plasmon. The lowest zero that is sharp, or has little loss, is the plasmon at 14.37 eV.", "For light polarised along c, the ε₂ of the transitions between bands is already over 1 at 0.3 eV, the lowest energy that is looked at, so no onset is given. A clear window, in which it stays under 1 just above the plasmon, is looked for only where the plasmon lies under 5 eV.", "At 633 nm, by axis, ε is 6.5 + 27i across c and −4.6 + 39i along c. Depending on the polarisation, it reflects 55% across c and 66% along c, a contrast of 11 points.", "The absorption of a small sphere of it in water has no strong, clear peak between 0.5 and 5 eV, but rises to 51 μm² per μm³ by 5 eV. The sphere's plasmon needs ε₁ near −3.5 and a small ε₂.", "From 4.14 eV to 4.61 eV, ε₁ is negative for one polarisation and positive for another, and that is the widest of several such stretches. But to count as hyperbolic it has to be larger in size than ε₂ in both, and no such range is 0.05 eV wide. Within that stretch it comes nearest at 4.36 eV, where ε is −3.3 + 9.7i across c and 2.0 + 11i along c.", "The remaining notes are on the crystal's structure and ground state.", "The crystal's relaxation began in space group Pnma with 12 atoms in the primitive cell, and ended within 0.03 Å of the higher symmetry of space group P6_3/mmc."]}, "run_times": {"this_property": ["r²SCAN single point with independent-particle optics (6 atoms, 800 k-points, 91 bands, k·p interpolation between the k-points): 73 s on 4 vCPUs (Intel Xeon)."]}}